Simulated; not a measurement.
{"formula": "VFeAu", "space_group": "I4mm", "property": "relaxed structure and formation energy", "method": {"name": "r²SCAN", "program": "our DFT code", "known_error": "On magnetic metals in our tests, it missed measured formation enthalpies by 0.08 eV per atom and volumes by 2% on average. Its competing phases and elements may have used any of our builds. Put on one zero, their energies agreed within 0.13 meV per atom in nine of ten, but about one magnetic run in fifty ended in another state."}, "notes": ["A learned potential took the relaxation's first steps, and DFT finished it. No distortion of lower symmetry was looked for, except any that an order of spins or orbitals brings, so the crystal may be unstable against one.", "The values with spin–orbit coupling rest on a further run, with no atom moved and the spins started along c. All the others leave it out. In our tests on six compounds, our DFT code and VASP differed by 0.01 eV per atom on average in the coupling's effect on the formation energy.", "The hull is built from a list of measured and predicted phases of these elements, in the same method. Most of those were relaxed by a learned potential and then loosely by DFT, which in a few left the potential's cell as it was.", "In our tests the cohesive energies of 22 transition metals missed by 0.4 eV per atom on average, and a compound carries its elements' errors in proportion.", "The states at the Fermi level are averaged over about 0.1 eV.", "The formation energy is relative to bcc V, ferromagnetic bcc Fe and fcc Au.", "Our list of phases has no other structure of this formula, so none was compared.", "r²SCAN puts the magnetic metals Cr, Fe and Co too low in energy beside many of their compounds, so one that has been made can seem unstable, most of all where that element is among its competing phases. In our tests, the formation energies of CoSb, Co₂P, Zr₂Co, HfCo₂, FeGe, FeSi and Cr₃Si lay about 0.1 to 0.2 eV per atom above measured ones, but those of Pt's alloys with Cr or Fe (CrPt₃, FePt, FePt₃ and Fe₃Pt) lay about as far below.", "r²SCAN can give a metal moments that are too large, or that the real one lacks, and can choose the wrong order.", "r²SCAN's large moments on V made several metals' volumes over 5% too large in our tests."], "values": {"formation_energy_eV_per_atom": -0.059, "energy_above_hull_meV_per_atom": 88, "cohesive_energy_eV_per_atom": 4.31, "band_gap_eV": 0.0, "states_at_fermi_level_per_eV_per_atom": 0.5, "unenhanced_sommerfeld_coefficient_mJ_per_K2_per_mol_of_atoms": 1.19, "density_g_per_cm3": 11.52, "volume_Å3_per_atom": 14.59, "magnetic_order": "ferrimagnetic", "kind_of_order_is_decided_in_this_method": true, "net_moment_μB_per_formula_unit": 0.71, "formation_energy_with_spin_orbit_eV_per_atom": -0.082, "band_gap_with_spin_orbit_eV": 0.0, "states_at_fermi_level_with_spin_orbit_per_eV_per_atom": 0.48, "dimensions_of_bonding": 3, "is_polar": true, "nearest_neighbours_Å": {"V–Fe": 2.54, "Fe–Au": 2.73}, "neighbours": {"V": "5 Fe (4 at 2.54 and 1 at 3.18 Å), 5 Au (4 at 2.75 and 1 at 2.77 Å) and 4 V at 3.16 Å", "Fe": "5 V (4 at 2.54 and 1 at 3.18 Å), 5 Au (4 at 2.73 and 1 at 2.80 Å) and 4 Fe at 3.16 Å", "Au": "5 Fe (4 at 2.73 and 1 at 2.80 Å), 5 V (4 at 2.75 and 1 at 2.77 Å) and 4 Au at 3.16 Å"}, "lowest_mixture_of_other_formulas": [{"formula": "VAu2", "space_group": "Immm", "share_of_atoms": 0.5, "formation_energy_eV_per_atom": -0.168, "structure_is_from": "the Materials Project"}, {"formula": "VFe2", "space_group": "I4/mmm", "share_of_atoms": 0.5, "formation_energy_eV_per_atom": -0.127, "structure_is_by_analogy": true}], "energy_above_that_mixture_meV_per_atom": 88}, "structure": {"cell": {"a": 3.165, "c": 8.741}, "sites": [["V", "2a", 0, 0, 0], ["Fe", "2a", 0, 0, 0.3633], ["Au", "2a", 0, 0, 0.6836]], "relaxed_in": "r²SCAN", "before_relaxation": {"source": "a calculated one from the Alexandria database", "space_group": "I4mm", "cell": {"a": 3.111, "c": 8.887}, "sites": [["V", "2a", 0, 0, 0], ["Fe", "2a", 0, 0, 0.3772], ["Au", "2a", 0, 0, 0.6891]]}}, "run_times": {"relaxation_and_ground_state": ["The learned potential PET-OMat, first guess at the structure, which DFT may not use (3 atoms): 9 s on 4 vCPUs (AMD EPYC).", "Our DFT code, r²SCAN single point (3 atoms, 243 k-points, spin-polarised): 13 s on 4 vCPUs (AMD EPYC).", "Our DFT code, r²SCAN relaxation (3 atoms, 864 k-points, spin-polarised, 8 steps): 20 s on 4 vCPUs (Intel Xeon).", "Our DFT code, r²SCAN relaxation, 2 runs (spin-polarised): 20 s (3 atoms, 5,400 k-points, 5 steps) and 33 s (12 atoms, 216 k-points, 7 steps) on 16 vCPUs.", "Our DFT code, r²SCAN single point, 11 runs (light settings): from 6 s (3 atoms, 972 k-points) to 69 s (6 atoms, 600 k-points, spin-polarised) on 4 vCPUs, summing to 4.5 min.", "Our DFT code, r²SCAN single point, 3 runs (12 atoms, spin-polarised): from 20 s (540 k-points) to 28 s (300 k-points, light settings) on 16 vCPUs, summing to 73 s.", "Our DFT code, r²SCAN single point with band energies (3 atoms, 5,400 k-points, bands at 387 k-points, spin-polarised): 13 s on 16 vCPUs (AMD EPYC).", "Our DFT code, r²SCAN single point with density of states (3 atoms, 3,087 k-points, spin-polarised): 22 s on 4 vCPUs (Intel Xeon).", "Our DFT code, r²SCAN+SOC single point with density of states (3 atoms, 3,087 k-points): 22 s on 16 vCPUs (AMD EPYC).", "Together these used 65 vCPU-minutes."]}}